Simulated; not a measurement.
{"formula": "Co2P3O10", "space_group": "C2/c", "property": "phonon spectrum", "method": {"name": "harmonic phonons by finite displacements in r²SCAN+U", "program": "Our DFT code for the forces and phonopy 4.13 for the interpolation, with our own scripts for the force constants and sums", "known_error": "In our tests of r²SCAN, 11 of 136 crystals with a measured structure had an imaginary mode, and in 7 crystals whose lowest mode was at 20i to 73i cm⁻¹, VASP's lay within 9 cm⁻¹ of it."}, "notes": ["The force constants are from frozen waves at 6 distinct wavevectors, on a superlattice that is at least 15 Å across.", "The zone's boundary is listed only where a wave doubles the cell.", "r²SCAN can invent an imaginary mode in a magnetic metal: in our test it gave a stable ferromagnet (hcp Co) a large one, in two programs.", "The k-points can move a metal's low modes far: in our tests a denser mesh raised one by half in one metal, and made a large imaginary one real in another.", "The dispersion's lines are in the reciprocal axes of the conventional cell, and run from Γ up to the wave that doubles the primitive cell. A point with * is interpolated, which is least sure for the lowest branches, and can make a real mode imaginary. Without the LO–TO splitting, its longitudinal modes may be too low at ζ = 0, and any interpolated point is less sure.", "A negative frequency is an imaginary one.", "Wavevectors q are in the reciprocal axes of the conventional cell.", "The remaining notes are on the crystal's structure and ground state.", "In our tests on oxides, the gap in r²SCAN with a U missed measured ones by 0.5 eV on average, and was about as often too wide as too narrow.", "r²SCAN+U can choose the wrong magnetic order, or give one to a crystal that really has none."], "caution": "Some of these results are doubtful; see the notes after them.", "structure": {"cell": {"a": 13.455, "b": 7.894, "c": 9.384, "beta": 114.44}, "sites": [["Co", "8f", 0.2634, -0.0451, 0.0111], ["P", "4e", 0, 0.5725, 0.25], ["P", "8f", 0.1856, 0.2322, 0.7511], ["O", "8f", 0.0623, 0.3035, 0.6816], ["O", "8f", 0.0786, 0.472, 0.3846], ["O", "8f", 0.1827, 0.0555, 0.8118], ["O", "8f", 0.2127, 0.2292, 0.6071], ["O", "8f", 0.242, 0.1483, 0.125]], "relaxed_in": "r²SCAN+U (U = 2.3 eV on Co)", "starting_structure": "a calculated one from the Materials Project"}, "values": {"has_imaginary_modes": true, "most_imaginary_frequency_cm-1": -171, "most_imaginary_at": "Γ", "highest_frequency_cm-1": 1173, "optical_frequencies_at_gamma_cm-1": [-171, 40, 81, 89, 101, 108, 115, 123, 127, 135, 160, 161, 167, 168, 180, 182, 186, 188, 192, 196, 208, 209, 210, 243, 245, 248, 257, 275, 285, 292, 293, 309, 320, 324, 331, 336, 338, 353, 355, 363, 375, 399, 417, 427, 438, 443, 445, 475, 488, 508, 510, 513, 517, 531, 532, 558, 573, 574, 586, 587, 602, 602, 616, 713, 719, 759, 774, 890, 913, 917, 920, 964, 976, 980, 1004, 1032, 1043, 1055, 1061, 1084, 1091, 1102, 1111, 1127, 1134, 1168, 1171], "frequencies_at_zone_boundary_cm-1": {"q = (1, 0, 0)": [-132, 1, 43, 44, 63, 67, 86, 106, 108, 116, 119, 126, 130, 160, 165, 167, 172, 179, 186, 187, 188, 195, 197, 198, 211, 218, 223, 237, 255, 267, 277, 288, 293, 297, 304, 318, 321, 323, 336, 337, 352, 367, 370, 376, 401, 404, 415, 445, 448, 456, 473, 491, 500, 502, 520, 520, 531, 537, 558, 573, 573, 586, 594, 597, 601, 622, 714, 717, 759, 766, 886, 894, 899, 916, 918, 999, 1008, 1026, 1032, 1042, 1048, 1069, 1084, 1094, 1106, 1107, 1125, 1130, 1163, 1172], "q = (1, 0, 1/2)": [-100, -100, 44, 44, 70, 70, 96, 96, 107, 107, 132, 132, 140, 140, 163, 163, 174, 174, 179, 179, 182, 182, 201, 201, 210, 210, 238, 238, 263, 263, 282, 282, 290, 290, 301, 301, 330, 330, 349, 349, 358, 358, 368, 368, 411, 411, 416, 416, 457, 457, 472, 472, 508, 508, 513, 513, 534, 534, 567, 567, 580, 580, 598, 598, 611, 611, 715, 715, 763, 763, 889, 889, 899, 899, 968, 968, 1016, 1016, 1041, 1041, 1059, 1059, 1086, 1086, 1107, 1107, 1127, 1127, 1171, 1171], "q = (0, 0, 1/2)": [-62, -62, 59, 59, 61, 61, 73, 73, 118, 118, 128, 128, 137, 137, 163, 163, 172, 172, 180, 180, 195, 195, 206, 206, 215, 215, 237, 237, 248, 248, 291, 291, 296, 296, 304, 304, 327, 327, 337, 337, 353, 353, 382, 382, 407, 407, 426, 426, 440, 440, 478, 478, 506, 506, 519, 519, 531, 531, 565, 565, 583, 583, 593, 593, 611, 611, 716, 716, 767, 767, 895, 895, 946, 946, 975, 975, 980, 980, 1039, 1039, 1058, 1058, 1081, 1081, 1107, 1107, 1129, 1129, 1169, 1169], "q = (1/2, 1/2, 0)": [31, 50, 77, 79, 79, 88, 96, 105, 108, 111, 126, 126, 134, 137, 169, 170, 174, 176, 182, 186, 192, 196, 199, 200, 217, 231, 245, 250, 261, 268, 272, 280, 287, 291, 305, 311, 322, 331, 338, 346, 350, 359, 377, 390, 394, 411, 425, 438, 448, 454, 474, 480, 508, 511, 513, 516, 530, 536, 555, 572, 579, 581, 593, 599, 612, 612, 714, 719, 760, 769, 881, 889, 909, 915, 973, 974, 1011, 1026, 1041, 1051, 1053, 1070, 1082, 1095, 1107, 1114, 1128, 1130, 1167, 1169], "q = (1/2, 1/2, 1/2)": [44, 49, 59, 79, 85, 89, 89, 101, 103, 111, 115, 121, 146, 151, 154, 165, 172, 173, 176, 191, 196, 202, 202, 212, 215, 216, 240, 251, 262, 264, 267, 267, 290, 300, 303, 323, 325, 329, 337, 348, 356, 365, 370, 378, 399, 411, 431, 433, 446, 453, 475, 487, 503, 507, 512, 516, 531, 534, 560, 565, 579, 584, 600, 605, 606, 608, 714, 718, 763, 767, 878, 896, 901, 953, 960, 982, 1003, 1023, 1042, 1046, 1050, 1056, 1095, 1103, 1104, 1110, 1128, 1129, 1163, 1172]}, "dispersion_cm-1": {"(ζ, 0, 0)": {"ζ = 0": [-171, 0, 0, 0, 40, 81, 89, 101, 107, 115, 123, 127, 135, 160, 161, 167, 168, 180, 182, 186, 188, 192, 196, 208, 209, 210, 243, 245, 248, 257, 275, 285, 292, 293, 309, 320, 324, 331, 336, 338, 353, 355, 363, 375, 399, 417, 427, 438, 443, 445, 475, 488, 508, 510, 513, 517, 531, 532, 558, 573, 574, 586, 587, 602, 602, 616, 713, 719, 759, 774, 890, 913, 917, 920, 964, 976, 979, 1004, 1032, 1043, 1055, 1061, 1084, 1091, 1102, 1111, 1127, 1134, 1168, 1171], "ζ = 1/2*": [-152, 12, 32, 53, 53, 85, 89, 92, 99, 113, 116, 126, 138, 162, 164, 169, 173, 176, 184, 187, 189, 195, 197, 204, 209, 212, 234, 238, 257, 258, 278, 281, 293, 294, 311, 313, 326, 326, 334, 338, 358, 359, 372, 375, 390, 418, 421, 438, 450, 450, 474, 486, 504, 505, 517, 518, 531, 537, 558, 572, 572, 587, 590, 600, 601, 619, 715, 717, 759, 770, 887, 908, 916, 917, 923, 983, 998, 1023, 1038, 1040, 1052, 1067, 1080, 1089, 1106, 1110, 1126, 1132, 1167, 1170], "ζ = 1": [-132, 1, 43, 44, 63, 67, 86, 106, 108, 116, 119, 126, 130, 160, 165, 167, 172, 179, 186, 187, 188, 195, 197, 198, 211, 218, 223, 237, 255, 267, 277, 288, 293, 297, 304, 318, 321, 323, 336, 337, 352, 367, 370, 376, 401, 404, 415, 445, 448, 456, 473, 491, 500, 502, 520, 520, 531, 537, 558, 573, 573, 586, 594, 597, 601, 622, 714, 717, 759, 766, 886, 894, 899, 916, 918, 999, 1008, 1026, 1032, 1042, 1048, 1069, 1084, 1094, 1106, 1107, 1125, 1130, 1163, 1172]}, "(0, ζ, 0)": {"ζ = 0": [-171, 0, 0, 0, 40, 81, 89, 101, 107, 115, 123, 127, 135, 160, 161, 167, 168, 180, 182, 186, 188, 192, 196, 208, 209, 210, 243, 245, 248, 257, 275, 285, 292, 293, 309, 320, 324, 331, 336, 338, 353, 355, 363, 375, 399, 417, 427, 438, 443, 445, 475, 488, 508, 510, 513, 517, 531, 532, 558, 573, 574, 586, 587, 602, 602, 616, 713, 719, 759, 774, 890, 913, 917, 920, 964, 976, 979, 1004, 1032, 1043, 1055, 1061, 1084, 1091, 1102, 1111, 1127, 1134, 1168, 1171], "ζ = 1/2*": [46, 54, 68, 74, 82, 88, 97, 98, 108, 108, 119, 129, 129, 148, 164, 171, 174, 178, 180, 183, 190, 194, 199, 207, 225, 227, 246, 253, 258, 265, 267, 270, 292, 297, 306, 317, 326, 329, 338, 346, 350, 364, 376, 380, 390, 420, 422, 442, 446, 453, 476, 479, 508, 509, 513, 518, 528, 536, 555, 572, 579, 581, 593, 600, 611, 613, 713, 720, 759, 770, 883, 889, 904, 919, 955, 997, 1009, 1026, 1042, 1047, 1057, 1058, 1088, 1095, 1108, 1113, 1128, 1130, 1163, 1172], "ζ = 1": [-132, 1, 43, 44, 63, 67, 86, 106, 108, 116, 119, 126, 130, 160, 165, 167, 172, 179, 186, 187, 188, 195, 197, 198, 211, 218, 223, 237, 255, 267, 277, 288, 293, 297, 304, 318, 321, 323, 336, 337, 352, 367, 370, 376, 401, 404, 415, 445, 448, 456, 473, 491, 500, 502, 520, 520, 531, 537, 558, 573, 573, 586, 594, 597, 601, 622, 714, 717, 759, 766, 886, 894, 899, 916, 918, 999, 1008, 1026, 1032, 1042, 1048, 1069, 1084, 1094, 1106, 1107, 1125, 1130, 1163, 1172]}, "(0, 0, ζ)": {"ζ = 0": [-171, 0, 0, 0, 40, 81, 89, 101, 107, 115, 123, 127, 135, 160, 161, 167, 168, 180, 182, 186, 188, 192, 196, 208, 209, 210, 243, 245, 248, 257, 275, 285, 292, 293, 309, 320, 324, 331, 336, 338, 353, 355, 363, 375, 399, 417, 427, 438, 443, 445, 475, 488, 508, 510, 513, 517, 531, 532, 558, 573, 574, 586, 587, 602, 602, 616, 713, 719, 759, 774, 890, 913, 917, 920, 964, 976, 979, 1004, 1032, 1043, 1055, 1061, 1084, 1091, 1102, 1111, 1127, 1134, 1168, 1171], "ζ = 1/4*": [-140, 31, 31, 50, 54, 68, 81, 90, 109, 114, 123, 131, 134, 154, 159, 166, 169, 179, 181, 185, 190, 196, 200, 206, 211, 215, 239, 242, 248, 251, 282, 287, 293, 295, 308, 314, 322, 333, 336, 337, 352, 357, 366, 383, 401, 416, 426, 434, 440, 442, 476, 482, 507, 508, 516, 518, 531, 532, 561, 570, 577, 586, 587, 599, 606, 615, 714, 718, 761, 773, 892, 902, 930, 941, 963, 967, 982, 1000, 1035, 1042, 1055, 1063, 1078, 1088, 1104, 1110, 1128, 1132, 1168, 1170], "ζ = 1/2": [-62, -62, 59, 59, 61, 61, 73, 73, 118, 118, 128, 128, 137, 137, 163, 163, 172, 172, 180, 180, 195, 195, 206, 206, 215, 215, 237, 237, 248, 248, 291, 291, 296, 296, 304, 304, 327, 327, 337, 337, 353, 353, 382, 382, 407, 407, 426, 426, 440, 440, 478, 478, 506, 506, 519, 519, 531, 531, 565, 565, 583, 583, 593, 593, 611, 611, 716, 716, 767, 767, 895, 895, 946, 946, 975, 975, 980, 980, 1039, 1039, 1058, 1058, 1081, 1081, 1107, 1107, 1129, 1129, 1169, 1169]}}, "density_of_states": {"bin_width_cm-1": 100, "percent_of_modes": [8, 16, 13, 12, 8, 13, 3, 4, 2, 5, 8, 7], "percent_imaginary": 0.7}, "mean_frequency_cm-1": null, "zero_point_energy_meV_per_atom": null, "vibrational_entropy_J_per_K_mol_atoms": null, "isochoric_heat_capacity_J_per_K_mol_atoms": null}, "ground_state": {"method": "r²SCAN+U", "program": "our DFT code", "energy_above_hull_meV_per_atom": 53, "magnetic_order": "antiferromagnetic"}, "notes_on_the_results": {"notes": ["With so small a gap the electrons are smeared by 0.15 eV, as a metal's are, which can put some of them across it.", "The band gap in r²SCAN+U is too small for Born charges, so the LO–TO splitting is left out near Γ, and the top of each band of modes may be too low. So may the highest frequency, and any gap between the bands may be too wide or not be real.", "There are imaginary modes at 4 of the 6 wavevectors that were calculated. The lowest calculated mode is 171i cm⁻¹ at Γ. It has 91% of its kinetic energy on O. O moves furthest. So the crystal, as calculated, would distort at 0 K, unless zero-point motion prevents it. Heat can make such a structure stable, which harmonic phonons can't show.", "The sums over the modes don't count as values, since they need every mode to be real. With every imaginary mode, which is 0.7% of all, taken as a real one of the same size, the sums over the zone give a mean frequency of 491 cm⁻¹, a zero-point energy of 91.3 meV per atom, and at 298 K an entropy of 17.0 and a heat capacity of 16.2 J/(K·mol of atoms). The lowest gap in the spectrum runs from 458 to 470 cm⁻¹.", "It's calculated as a metal, without LO–TO splitting, so if the real crystal has a gap, the top of each band of modes may be too low.", "The forces are those of its calculated antiferromagnetic order at 0 K.", "The remaining notes are on the crystal's structure and ground state.", "The crystal's relaxation moved far from the starting structure.", "Another structure of this formula, one from the Materials Project in space group P2_1/m, lies 26 meV per atom below the crystal."]}, "run_times": {"this_property": ["Our DFT code, r²SCAN+U single point, 208 runs (spin-polarised): from 68 s (30 atoms, 96 k-points) to 9.3 min (60 atoms, 48 k-points) on 16 vCPUs, summing to 16 h.", "phonopy, phonon spectrum and thermal properties from given force constants (30 atoms): 3 s on 4 vCPUs (AMD EPYC).", "phonopy, phonon density of states from given force constants (30 atoms): 2 s on 4 vCPUs (AMD EPYC).", "phonopy, phonon dispersion from given force constants (30 atoms): 2 s on 4 vCPUs (AMD EPYC).", "Together these used 249 vCPU-hours."]}}